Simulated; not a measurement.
{"material": "Si₀.₉₃₇₅Sn₀.₀₆₂₅/Si₀.₈₄₃₇₅Ge₀.₁₅₆₂₅ on Si₀.₇₅Ge₀.₂₅(001)", "family": "junctions of silicon, germanium and tin", "design": {"substrate": "Si0.75Ge0.25", "face": "001", "first": "Si0.9375Sn0.0625", "second": "Si0.84375Ge0.15625"}, "junction": "Si₀.₉₃₇₅Sn₀.₀₆₂₅/Si₀.₈₄₃₇₅Ge₀.₁₅₆₂₅ on Si₀.₇₅Ge₀.₂₅(001)", "substrate": "Si0.75Ge0.25", "face": "001", "method": "VASP. Each layer is strained to the substrate's lattice and relaxed in r²SCAN+rVV10. Its band edges are HSE06's, plus the shift that spin–orbit coupling gives the valence edge in r²SCAN. A superlattice of the two, relaxed in r²SCAN, lines them up. An alloy's conduction edge is the centre of its lowest unfolded valley. Its valence edge comes from the centre of its cell's three top levels, split again by the standard three-band formula, with its parents' calculated splitting under this strain and the cell's own strength of spin–orbit coupling.", "check_against_measurements": {"summary": "Against 19 measured junctions on (001), the barrier for holes missed by 0.10 eV on average, which passed narrowly. Most were measured by only one laboratory each, 17 have pure silicon as one side, and only three differ in tin, by up to 10%. The four barriers for electrons all join silicon to alloys with at most 35% germanium, so those in germanium-rich or tin alloys are unchecked, as are junctions of germanium with its tin alloys, the (110) face and the gaps.", "properties": {"barrier for holes": {"bar": "met", "least_change_taken_as_resolved": "0.2 eV"}, "barrier for electrons": {"bar": "missed, with only four measured junctions against the six needed, though those were 0.05 eV off on average", "least_change_taken_as_resolved": "0.2 eV"}}}, "limits": "The atoms are at rest and the interfaces abrupt. Each layer is taken as coherent and uniform, whether or not it could be grown so. This method's gaps are mostly too small, by up to about 0.3 eV in cubic III–V compounds, 0.5 in cubic II–VI ones and 0.9 in ZnO, so it can close a narrow gap that is really open. Against the centre of the top levels in cells of 256 atoms, in r²SCAN without spin–orbit coupling, an alloy's valence edge was mostly within 0.04 eV, but up to 0.12 too low in alloys of very unlike anions, whose highest, partly localised level lay up to 0.18 above it. The small cell also mixes the valleys, so the conduction edge can lie 0.3 eV above the cell's lowest level, and is then uncertain by about 0.1.", "definition": "A barrier is the step in energy that a carrier meets in passing from the first layer into the second, as the mean of the superlattice's two interfaces. For electrons it is the second layer's conduction edge less the first's, and for holes the first layer's valence edge less the second's.", "barriers_eV": {"HSE06": {"electrons": -0.011, "holes": 0.029}, "HSE06 with spin–orbit coupling": {"electrons": -0.011, "holes": 0.053}}, "alignment_as_calculated": "of type II, with electrons in the second layer and holes in the first, whose edges lie 0.96 eV apart, though its smaller barrier is near enough to zero for the method's error to change the type", "first_layer": {"material": "Si0.9375Sn0.0625", "cell": "one special quasirandom structure of 32 atoms", "unstrained_a_by_Vegards_law_A": 5.5, "mean_strain_in_plane_percent": -0.25, "strain_along_growth_axis_percent": 0.14, "mean_tensile_stress_in_plane_GPa": -0.4, "mean_bond_lengths_A": {"Si–Si": 2.36, "Si–Sn": 2.522}, "band_gap_eV": {"HSE06": 1.01, "HSE06 with spin–orbit coupling": 0.967}, "HSE06_valleys_above_conduction_edge_eV": {"Δ": [0.0, 0.0, 0.0], "X": [0.14, 0.1, 0.09], "L": [0.94, 0.95, 0.95, 0.94], "Γ": [1.99]}, "splitting_of_top_two_valence_bands_from_its_parents_under_this_strain_eV": 0.021, "small_cells_own_highest_level_above_the_valence_edge_eV": 0.034, "structure_before_relaxing": {"cell_A": [[7.758, 0.0, 0.0], [0.0, 7.758, 0.0], [0.0, 0.0, 11.026]], "symbols": ["Si", "Si", "Si", "Si", "Si", "Si", "Si", "Si", "Si", "Si", "Si", "Si", "Si", "Si", "Si", "Si", "Si", "Si", "Si", "Si", "Si", "Sn", "Si", "Si", "Si", "Si", "Si", "Si", "Si", "Si", "Si", "Sn"], "positions_A": [[0.0, 0.0, 0.689], [1.94, 0.0, 2.067], [1.94, 1.94, 3.446], [0.0, 1.94, 4.824], [0.0, 0.0, 6.202], [1.94, 0.0, 7.581], [1.94, 1.94, 8.959], [0.0, 1.94, 10.337], [0.0, 3.879, 0.689], [1.94, 3.879, 2.067], [1.94, 5.819, 3.446], [0.0, 5.819, 4.824], [0.0, 3.879, 6.202], [1.94, 3.879, 7.581], [1.94, 5.819, 8.959], [0.0, 5.819, 10.337], [3.879, 0.0, 0.689], [5.819, 0.0, 2.067], [5.819, 1.94, 3.446], [3.879, 1.94, 4.824], [3.879, 0.0, 6.202], [5.819, 0.0, 7.581], [5.819, 1.94, 8.959], [3.879, 1.94, 10.337], [3.879, 3.879, 0.689], [5.819, 3.879, 2.067], [5.819, 5.819, 3.446], [3.879, 5.819, 4.824], [3.879, 3.879, 6.202], [5.819, 3.879, 7.581], [5.819, 5.819, 8.959], [3.879, 5.819, 10.337]]}, "structure_after_relaxing": {"cell_A": [[7.758, 0.0, 0.0], [0.0, 7.758, 0.0], [0.0, 0.0, 11.015]], "symbols": ["Si", "Si", "Si", "Si", "Si", "Si", "Si", "Si", "Si", "Si", "Si", "Si", "Si", "Si", "Si", "Si", "Si", "Si", "Si", "Si", "Si", "Sn", "Si", "Si", "Si", "Si", "Si", "Si", "Si", "Si", "Si", "Sn"], "positions_A": [[0.001, 0.003, 0.687], [1.922, 0.02, 2.091], [1.92, 1.959, 3.442], [0.017, 1.956, 4.79], [0.11, 0.015, 6.069], [1.916, 0.022, 7.536], [1.934, 1.945, 8.95], [0.018, 1.959, 10.356], [0.024, 3.877, 0.714], [1.923, 3.862, 2.095], [1.939, 5.801, 3.417], [0.017, 5.798, 4.789], [0.002, 3.855, 6.17], [1.92, 3.862, 7.544], [1.826, 5.821, 8.843], [0.029, 5.799, 10.35], [3.88, 0.116, 0.786], [5.838, 0.02, 2.092], [5.837, 1.94, 3.468], [3.859, 1.957, 4.793], [3.763, -0.001, 6.098], [5.833, 0.02, 7.55], [5.817, 2.053, 9.057], [3.857, 1.963, 10.364], [3.864, 3.77, 0.816], [5.84, 3.862, 2.096], [5.817, 5.82, 3.442], [3.86, 5.8, 4.792], [3.877, 3.878, 6.198], [5.839, 3.85, 7.55], [5.942, 5.695, 8.95], [3.859, 5.805, 10.35]]}}, "second_layer": {"material": "Si0.84375Ge0.15625", "cell": "one special quasirandom structure of 32 atoms", "unstrained_a_by_Vegards_law_A": 5.466, "mean_strain_in_plane_percent": 0.37, "strain_along_growth_axis_percent": -0.44, "mean_tensile_stress_in_plane_GPa": 0.8, "mean_bond_lengths_A": {"Ge–Ge": 2.436, "Si–Ge": 2.392, "Si–Si": 2.359}, "band_gap_eV": {"HSE06": 1.028, "HSE06 with spin–orbit coupling": 1.009}, "HSE06_valleys_above_conduction_edge_eV": {"Δ": [0.08, 0.08, 0.0], "X": [0.17, 0.16, 0.11], "L": [0.91, 0.91, 0.91, 0.92], "Γ": [2.15]}, "splitting_of_top_two_valence_bands_from_its_parents_under_this_strain_eV": 0.035, "small_cells_own_highest_level_above_the_valence_edge_eV": 0.002, "structure_before_relaxing": {"cell_A": [[7.758, 0.0, 0.0], [0.0, 7.758, 0.0], [0.0, 0.0, 10.895]], "symbols": ["Si", "Si", "Si", "Si", "Si", "Si", "Si", "Si", "Si", "Si", "Si", "Ge", "Si", "Si", "Si", "Ge", "Ge", "Si", "Si", "Si", "Si", "Si", "Si", "Si", "Si", "Ge", "Si", "Si", "Si", "Si", "Si", "Ge"], "positions_A": [[0.0, 0.0, 0.681], [1.94, 0.0, 2.043], [1.94, 1.94, 3.405], [0.0, 1.94, 4.766], [0.0, 0.0, 6.128], [1.94, 0.0, 7.49], [1.94, 1.94, 8.852], [0.0, 1.94, 10.214], [0.0, 3.879, 0.681], [1.94, 3.879, 2.043], [1.94, 5.819, 3.405], [0.0, 5.819, 4.766], [0.0, 3.879, 6.128], [1.94, 3.879, 7.49], [1.94, 5.819, 8.852], [0.0, 5.819, 10.214], [3.879, 0.0, 0.681], [5.819, 0.0, 2.043], [5.819, 1.94, 3.405], [3.879, 1.94, 4.766], [3.879, 0.0, 6.128], [5.819, 0.0, 7.49], [5.819, 1.94, 8.852], [3.879, 1.94, 10.214], [3.879, 3.879, 0.681], [5.819, 3.879, 2.043], [5.819, 5.819, 3.405], [3.879, 5.819, 4.766], [3.879, 3.879, 6.128], [5.819, 3.879, 7.49], [5.819, 5.819, 8.852], [3.879, 5.819, 10.214]]}, "structure_after_relaxing": {"cell_A": [[7.758, 0.0, 0.0], [0.0, 7.758, 0.0], [0.0, 0.0, 10.884]], "symbols": ["Si", "Si", "Si", "Si", "Si", "Si", "Si", "Si", "Si", "Si", "Si", "Ge", "Si", "Si", "Si", "Ge", "Ge", "Si", "Si", "Si", "Si", "Si", "Si", "Si", "Si", "Ge", "Si", "Si", "Si", "Si", "Si", "Ge"], "positions_A": [[0.001, 0.024, 0.701], [1.919, 0.009, 2.066], [1.937, 1.942, 3.417], [0.003, 1.939, 4.774], [0.003, 0.027, 6.143], [1.943, 0.011, 7.478], [1.94, 1.94, 8.84], [0.004, 1.937, 10.201], [0.023, 3.856, 0.68], [1.942, 3.868, 2.045], [1.959, 5.816, 3.386], [0.003, 5.819, 4.773], [-0.0, 3.852, 6.137], [1.939, 3.869, 7.472], [1.935, 5.819, 8.793], [0.004, 5.822, 10.199], [3.879, 0.029, 0.696], [5.84, 0.01, 2.067], [5.822, 1.919, 3.437], [3.876, 1.936, 4.767], [3.876, 0.004, 6.122], [5.815, 0.011, 7.479], [5.819, 1.944, 8.845], [3.876, 1.96, 10.18], [3.855, 3.851, 0.674], [5.816, 3.869, 2.045], [5.799, 5.839, 3.407], [3.876, 5.823, 4.765], [3.879, 3.875, 6.116], [5.819, 3.869, 7.473], [5.823, 5.816, 8.799], [3.876, 5.797, 10.176]]}}, "superlattice_before_relaxing": {"cell_A": [[7.758, 0.0, 0.0], [0.0, 7.758, 0.0], [0.0, 0.0, 32.85]], "symbols": ["Si", "Si", "Si", "Si", "Si", "Si", "Si", "Si", "Si", "Si", "Si", "Si", "Si", "Si", "Si", "Si", "Si", "Si", "Si", "Si", "Si", "Sn", "Si", "Si", "Si", "Si", "Si", "Si", "Si", "Si", "Si", "Sn", "Si", "Si", "Si", "Si", "Si", "Si", "Si", "Si", "Si", "Si", "Si", "Si", "Si", "Si", "Si", "Si", "Si", "Si", "Si", "Si", "Si", "Si", "Si", "Si", "Si", "Si", "Si", "Ge", "Si", "Si", "Si", "Ge", "Ge", "Si", "Si", "Si", "Si", "Si", "Si", "Si", "Si", "Ge", "Si", "Si", "Si", "Si", "Si", "Ge", "Si", "Si", "Si", "Si", "Si", "Si", "Si", "Ge", "Ge", "Si", "Si", "Si", "Si", "Ge", "Si", "Si"], "positions_A": [[0.001, 0.003, 0.687], [1.922, 0.02, 2.091], [1.92, 1.959, 3.442], [0.017, 1.956, 4.79], [0.11, 0.015, 6.069], [1.916, 0.022, 7.536], [1.934, 1.945, 8.95], [0.018, 1.959, 10.356], [0.024, 3.877, 0.714], [1.923, 3.862, 2.095], [1.939, 5.801, 3.417], [0.017, 5.798, 4.789], [0.002, 3.855, 6.17], [1.92, 3.862, 7.544], [1.826, 5.821, 8.843], [0.029, 5.799, 10.35], [3.88, 0.116, 0.786], [5.838, 0.02, 2.092], [5.837, 1.94, 3.468], [3.859, 1.957, 4.793], [3.763, 7.757, 6.098], [5.833, 0.02, 7.55], [5.817, 2.053, 9.057], [3.857, 1.963, 10.364], [3.864, 3.77, 0.816], [5.84, 3.862, 2.096], [5.817, 5.82, 3.442], [3.86, 5.8, 4.792], [3.877, 3.878, 6.198], [5.839, 3.85, 7.55], [5.942, 5.695, 8.95], [3.859, 5.805, 10.35], [0.001, 0.003, 11.702], [1.922, 0.02, 13.107], [1.92, 1.959, 14.458], [0.017, 1.956, 15.805], [0.024, 3.877, 11.73], [1.923, 3.862, 13.11], [1.939, 5.801, 14.432], [0.017, 5.798, 15.804], [3.88, 0.116, 11.802], [5.838, 0.02, 13.108], [5.837, 1.94, 14.483], [3.859, 1.957, 15.809], [3.864, 3.77, 11.831], [5.84, 3.862, 13.111], [5.817, 5.82, 14.458], [3.86, 5.8, 15.808], [0.001, 0.024, 17.224], [1.919, 0.009, 18.589], [1.937, 1.942, 19.94], [0.003, 1.939, 21.297], [0.003, 0.027, 22.666], [1.943, 0.011, 24.001], [1.94, 1.94, 25.363], [0.004, 1.937, 26.724], [0.023, 3.856, 17.203], [1.942, 3.868, 18.568], [1.959, 5.816, 19.909], [0.003, 5.819, 21.296], [7.758, 3.852, 22.66], [1.939, 3.869, 23.995], [1.935, 5.819, 25.316], [0.004, 5.822, 26.722], [3.879, 0.029, 17.219], [5.84, 0.01, 18.59], [5.822, 1.919, 19.96], [3.876, 1.936, 21.291], [3.876, 0.004, 22.645], [5.815, 0.011, 24.002], [5.819, 1.944, 25.368], [3.876, 1.96, 26.703], [3.855, 3.851, 17.197], [5.816, 3.869, 18.568], [5.799, 5.839, 19.93], [3.876, 5.823, 21.288], [3.879, 3.875, 22.639], [5.819, 3.869, 23.996], [5.823, 5.816, 25.322], [3.876, 5.797, 26.699], [0.001, 0.024, 28.108], [1.919, 0.009, 29.473], [1.937, 1.942, 30.824], [0.003, 1.939, 32.181], [0.023, 3.856, 28.087], [1.942, 3.868, 29.452], [1.959, 5.816, 30.794], [0.003, 5.819, 32.18], [3.879, 0.029, 28.104], [5.84, 0.01, 29.474], [5.822, 1.919, 30.845], [3.876, 1.936, 32.175], [3.855, 3.851, 28.081], [5.816, 3.869, 29.453], [5.799, 5.839, 30.814], [3.876, 5.823, 32.172]]}, "superlattice_after_relaxing": {"cell_A": [[7.758, 0.0, 0.0], [0.0, 7.758, 0.0], [0.0, 0.0, 32.85]], "symbols": ["Si", "Si", "Si", "Si", "Si", "Si", "Si", "Si", "Si", "Si", "Si", "Si", "Si", "Si", "Si", "Si", "Si", "Si", "Si", "Si", "Si", "Sn", "Si", "Si", "Si", "Si", "Si", "Si", "Si", "Si", "Si", "Sn", "Si", "Si", "Si", "Si", "Si", "Si", "Si", "Si", "Si", "Si", "Si", "Si", "Si", "Si", "Si", "Si", "Si", "Si", "Si", "Si", "Si", "Si", "Si", "Si", "Si", "Si", "Si", "Ge", "Si", "Si", "Si", "Ge", "Ge", "Si", "Si", "Si", "Si", "Si", "Si", "Si", "Si", "Ge", "Si", "Si", "Si", "Si", "Si", "Ge", "Si", "Si", "Si", "Si", "Si", "Si", "Si", "Ge", "Ge", "Si", "Si", "Si", "Si", "Ge", "Si", "Si"], "positions_A": [[0.004, 0.019, 0.754], [1.95, -0.005, 2.092], [1.96, 1.972, 3.394], [0.021, 1.963, 4.726], [0.111, 0.029, 6.041], [1.91, 0.027, 7.528], [1.934, 1.945, 8.949], [0.021, 1.962, 10.356], [-0.013, 3.858, 0.734], [1.952, 3.881, 2.027], [1.941, 5.783, 3.413], [0.02, 5.792, 4.787], [0.002, 3.842, 6.152], [1.915, 3.857, 7.539], [1.823, 5.821, 8.835], [0.033, 5.796, 10.349], [3.874, -0.009, 0.719], [5.808, -0.004, 2.089], [5.797, 1.94, 3.438], [3.855, 1.961, 4.8], [3.759, 7.756, 6.097], [5.837, 0.024, 7.544], [5.816, 2.056, 9.062], [3.853, 1.97, 10.37], [3.892, 3.886, 0.687], [5.805, 3.881, 2.085], [5.814, 5.816, 3.455], [3.855, 5.793, 4.798], [3.876, 3.877, 6.204], [5.843, 3.846, 7.547], [5.945, 5.692, 8.948], [3.855, 5.8, 10.355], [0.001, 0.003, 11.696], [1.917, 0.024, 13.101], [1.902, 1.925, 14.502], [0.0, 1.931, 15.883], [0.037, 3.877, 11.736], [1.91, 3.858, 13.164], [1.934, 5.835, 14.456], [0.001, 5.83, 15.823], [3.882, 0.121, 11.804], [5.845, 0.024, 13.106], [5.859, 1.944, 14.487], [3.881, 1.955, 15.79], [3.85, 3.767, 11.858], [5.852, 3.859, 13.106], [5.826, 5.818, 14.443], [3.881, 5.805, 15.792], [-0.004, -0.014, 17.219], [1.927, -0.002, 18.571], [1.94, 1.944, 19.912], [0.005, 1.941, 21.277], [0.004, 0.032, 22.659], [1.942, 0.014, 24.002], [1.939, 1.941, 25.37], [0.005, 1.938, 26.736], [0.024, 3.894, 17.184], [1.95, 3.883, 18.545], [1.968, 5.816, 19.908], [0.005, 5.818, 21.291], [7.759, 3.849, 22.655], [1.939, 3.866, 23.996], [1.935, 5.819, 25.319], [0.004, 5.821, 26.731], [3.885, 0.004, 17.184], [5.834, -0.002, 18.582], [5.82, 1.922, 19.936], [3.876, 1.938, 21.275], [3.876, 0.01, 22.643], [5.817, 0.014, 24.003], [5.82, 1.944, 25.376], [3.875, 1.961, 26.714], [3.856, 3.877, 17.151], [5.81, 3.883, 18.548], [5.792, 5.837, 19.933], [3.875, 5.822, 21.296], [3.879, 3.871, 22.639], [5.82, 3.866, 23.997], [5.823, 5.816, 25.326], [3.875, 5.796, 26.71], [0.003, 0.026, 28.121], [1.916, 0.012, 29.497], [1.934, 1.941, 30.861], [-0.002, 1.935, 32.227], [0.024, 3.854, 28.104], [1.941, 3.865, 29.477], [1.956, 5.816, 30.818], [-0.002, 5.821, 32.21], [3.877, 0.031, 28.12], [5.842, 0.013, 29.489], [5.824, 1.913, 30.874], [3.88, 1.929, 32.21], [3.854, 3.85, 28.1], [5.817, 3.865, 29.476], [5.802, 5.844, 30.83], [3.88, 5.828, 32.187]]}, "run_times": ["r²SCAN+rVV10 relaxation of a strained layer in VASP, 2 runs (32 atoms): 1,002 to 1,816 s each on 16 vCPUs (AMD EPYC).", "r²SCAN and HSE06 levels of a strained layer in VASP, 2 runs (32 atoms): 395 to 864 s each on 16 vCPUs (AMD EPYC).", "r²SCAN levels of a strained layer, without and with spin–orbit coupling, in VASP, 2 runs (32 atoms): 269 to 299 s each on 16 vCPUs (AMD EPYC).", "r²SCAN relaxation of the superlattice in VASP (96 atoms): 519 s on 60 vCPUs (AMD EPYC)."]}